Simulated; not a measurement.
{"formula": "Mg2GeSiN4", "space_group": "Pmn2_1", "property": "band gap under pressure", "method": {"name": "r²SCAN, from cells of slightly less and more volume with the shape and atoms relaxed, at 0 K", "program": "dft", "known_error": "In our tests of r²SCAN on nine mostly stiff crystals without moments, the gap's dE/d ln V was on average 1.0 eV from the measured one and its dE/dP 7 meV per GPa, though a soft crystal's error per GPa can be many times that."}, "notes": ["The remaining notes are on the crystal's structure and ground state.", "The gap in r²SCAN is typically 20 to 30% too narrow, by our tests."], "values": {"gap_slope_with_pressure_meV_per_GPa": 40.4, "gap_slope_with_log_volume_eV": -7.03, "least_direct_gap_slope_with_log_volume_eV": -7.03, "hydrostatic_bulk_modulus_GPa": 174}, "structure": {"cell": {"a": 6.137, "b": 5.701, "c": 5.083}, "sites": [["Mg", "4b", 0.2497, 0.1688, 0], ["Ge", "2a", 0, 0.3494, 0.4904], ["Si", "2a", 0, 0.657, 0.99], ["N", "2a", 0, 0.377, 0.1261], ["N", "2a", 0, 0.6393, 0.6487], ["N", "4b", 0.2395, 0.8121, 0.0858]], "relaxed_in": "r²SCAN", "starting_structure": "a calculated one from the Alexandria database"}, "ground_state": {"method": "r²SCAN", "program": "dft", "energy_above_hull_meV_per_atom": 55, "band_gap_eV": 3.07, "magnetic_order": "none"}, "notes_on_the_results": {"notes": ["With 2% less and more volume (steps of 0.02 in ln V), and the shape and atoms relaxed, the pressure changes by +3.63 and −3.34 GPa, which is a bulk modulus of 174 GPa. Each 1% of volume changes a by 0.33%, b by 0.32% and c by 0.35%.", "The r²SCAN gap changes by +142 meV when squeezed and by −140 meV when stretched, so dE/d ln V is −7.03 eV and dE/dP is 40.4 meV per GPa.", "The gap stays direct, so the least direct gap has nearly the same slope."]}, "run_times": {"this_property": ["r²SCAN relaxation in a fixed cell, 6 runs (16 atoms, 240 k-points): from 10 s (1 step) to 22 s (5 steps) on 16 vCPUs (AMD EPYC), summing to 1.7 min.", "r²SCAN single point with band energies, 3 runs (16 atoms, 54 k-points, bands at 60 k-points): 21 to 22 s each on 4 vCPUs (AMD EPYC), summing to 64 s.", "Together these used 31 vCPU-minutes."]}}